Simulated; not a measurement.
{"formula": "Ba2RhPd3Sb4", "space_group": "P-4m2", "property": "Mössbauer parameters", "of": {"nucleus": "121Sb"}, "method": {"name": "r²SCAN", "program": "dft", "known_error": "In our tests its isomer shifts missed 16 measured ones by 0.5 mm/s on average, and its quadrupole couplings missed 83 measured ones of various elements, three of them Sb's, by 10% in the median."}, "notes": ["The parameters are for atoms at rest. Velocities are for the γ ray of 37.13 keV. The coupling is eQVzz, for the ground level's tabulated quadrupole moment Q of −543 mb (Stone, IAEA, INDC(NDS)-0833, 2021). A site's number counts its element's sites in the structure's order.", "The isomer shift is against InSb, from the density at the nucleus by a straight line that is fitted to the measured shifts of 16 sites. In our tests that line put InSb itself at +0.47 mm/s, and not at zero. How well it ranks similar crystals hasn't been tested.", "Spin–orbit coupling is left out, which can move the gradients at and beside Sb. In our tests it moved some heavy elements' by next to nothing, and Bi's in Bi₂Se₃ by over half."], "values": {"sites": {"Sb1": {"isomer_shift_mm_per_s": -0.66, "quadrupole_coupling_mm_per_s": 11.0, "Vzz_1e21_V_per_m2": -25.1, "asymmetry": 0, "Vzz_axis": "along c"}, "Sb2": {"isomer_shift_mm_per_s": -0.7, "quadrupole_coupling_mm_per_s": 10.94, "Vzz_1e21_V_per_m2": -25.0, "asymmetry": 0, "Vzz_axis": "along c"}, "Sb3": {"isomer_shift_mm_per_s": 1.23, "quadrupole_coupling_mm_per_s": 0.88, "Vzz_1e21_V_per_m2": -2.0, "asymmetry": 0.67, "Vzz_axis": "at right angles to c"}}, "mean_isomer_shift_mm_per_s": 0.27}, "structure": {"cell": {"a": 4.755, "c": 10.759}, "sites": [["Ba", "2g", 0, 0.5, 0.2467], ["Rh", "1a", 0, 0, 0], ["Pd", "1b", 0.5, 0.5, 0], ["Pd", "2g", 0, 0.5, 0.6261], ["Sb", "1c", 0.5, 0.5, 0.5], ["Sb", "1d", 0, 0, 0.5], ["Sb", "2g", 0, 0.5, 0.8828]], "relaxed_in": "r²SCAN", "starting_structure": "a calculated one from the Alexandria database"}, "ground_state": {"method": "r²SCAN", "program": "dft", "energy_above_hull_meV_per_atom": 23, "magnetic_order": "none"}, "notes_on_the_results": {"notes": ["By Löwdin's projections, Sb1's valence shell holds 1.62 s and 3.36 p electrons, of which the p orbital along the axis of Vzz holds 1.29 electrons, and the two across it 1.04 each on average; Sb2's valence shell holds 1.63 s and 3.37 p electrons, of which the p orbital along the axis of Vzz holds 1.29 electrons, and the two across it 1.04 each on average; Sb3's valence shell holds 1.53 s and 3.46 p electrons, of which the p orbital along the axis of Vzz holds 1.14 electrons, and the two across it 1.16 each on average. These counts move charge from anions to cations, so they compare only between sites with like neighbours, and to about 0.03 electron. In our tests such counts followed large changes of a gradient, but not always those of about 10%. In a few test crystals an s electron was worth about −19 mm/s of shift, and a p electron +1."]}, "run_times": {"this_property": ["r²SCAN single point with electric field gradients, 2 runs (10 atoms): 19 s (768 k-points) and 34 s (1,620 k-points) on 16 vCPUs (AMD EPYC).", "r²SCAN single point (10 atoms, 384 k-points): 63 s on 4 vCPUs (AMD EPYC).", "Together these used 18 vCPU-minutes."]}}